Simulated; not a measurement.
{"formula": "Zr2FePdSb2", "space_group": "I-42d", "property": "Seebeck coefficient against doping and temperature", "of": {"carriers": "electrons"}, "method": {"name": "Boltzmann equation at a constant relaxation time, on HSE06's bands with spin–orbit coupling, as our own script fitted them to its levels and r²SCAN's", "program": "The DFT code and BoltzTraP2 26.3.1", "known_error": "In our tests on 16 doped crystals with gaps under 1 eV in r²SCAN, it missed 66 measured coefficients by 20 μV/K in the median, and nine in ten by under 70."}, "notes": ["BoltzTraP2 interpolated the bands from 135 k-points that symmetry leaves distinct, and misses further points near the edges by about 2 meV.", "In an intermetallic compound of a transition metal, HSE06 can make the gap far too wide.", "Each mass is that of one parabolic band with as many electrons and the same conductivity or Seebeck coefficient. Those are of the electrons alone, and count the undoped crystal's own among them.", "The values without an axis are for grains of all orientations side by side.", "While one sign of carrier conducts, the coefficient depends on how the relaxation time changes with energy, and not on its length. The second set of values has scattering in proportion to the density of states, which in doped crystals missed measurements by more, nearly always falling short, and sometimes had the wrong sign.", "Doping only moves the Fermi level in the static crystal's bands, which is crude at 10²¹ per cm³. Phonon drag and polarons are left out, and whether the crystal can be so doped or so heated isn't calculated."], "caution": "Some of these results are doubtful; see the notes after them.", "values": {"net_doping_per_cm3": [1e+18, 1e+19, 1e+20, 1e+21], "seebeck_coefficient_microvolt_per_K": {"300 K": [-525, -329, -151, -48], "600 K": [-626, -428, -238, -95], "900 K": [-576, -491, -299, -137]}, "seebeck_coefficient_with_scattering_by_density_of_states_microvolt_per_K": {"300 K": [-465, -271, -104, -14], "600 K": [-562, -364, -177, -43], "900 K": [-586, -421, -228, -72]}, "seebeck_coefficient_by_axis_microvolt_per_K": {"a": {"300 K": [-528, -333, -155, -50], "600 K": [-630, -432, -242, -97], "900 K": [-558, -494, -302, -138]}, "c": {"300 K": [-516, -319, -141, -41], "600 K": [-614, -417, -227, -89], "900 K": [-637, -481, -288, -131]}}, "conductivity_over_relaxation_time_1e18_per_ohm_m_s": {"300 K": [0.031, 0.31, 2.9, 23], "600 K": [0.027, 0.27, 2.6, 22], "900 K": [0.03, 0.25, 2.4, 21]}, "conductivity_over_relaxation_time_by_axis_1e18_per_ohm_m_s": {"a": {"300 K": [0.034, 0.34, 3.2, 27], "600 K": [0.031, 0.31, 3.0, 26], "900 K": [0.034, 0.28, 2.8, 25]}, "c": {"300 K": [0.026, 0.25, 2.3, 15], "600 K": [0.021, 0.2, 1.9, 15], "900 K": [0.02, 0.17, 1.7, 14]}}, "undoped_seebeck_coefficient_microvolt_per_K": {"600 K": -209, "900 K": -135}, "undoped_seebeck_coefficient_with_scattering_by_density_of_states_microvolt_per_K": {"600 K": -754, "900 K": -514}, "undoped_seebeck_coefficient_by_axis_microvolt_per_K": {"a": {"600 K": -89, "900 K": -57}, "c": {"600 K": -764, "900 K": -508}}, "undoped_conductivity_over_relaxation_time_1e18_per_ohm_m_s": {"600 K": 0.00021, "900 K": 0.015}, "undoped_conductivity_over_relaxation_time_by_axis_1e18_per_ohm_m_s": {"a": {"600 K": 0.00026, "900 K": 0.018}, "c": {"600 K": 0.00011, "900 K": 0.0076}}, "undoped_carriers_of_each_sign_per_cm3": {"600 K": 4800000000000000.0, "900 K": 3.7e+17}, "fermi_level_above_the_conduction_band_bottom_eV": {"300 K": [-0.09, -0.03, 0.05, 0.23], "600 K": [-0.25, -0.13, 0.0, 0.21], "900 K": [-0.42, -0.25, -0.06, 0.19]}, "conductivity_mass_in_electron_masses": {"300 K": [0.9, 0.91, 0.97, 1.2], "600 K": [1.0, 1.0, 1.1, 1.3], "900 K": [1.1, 1.1, 1.2, 1.3]}, "seebeck_mass_in_electron_masses": {"300 K": [1.3, 1.3, 1.3, 1.6], "600 K": [1.4, 1.4, 1.4, 1.7], "900 K": [1.5, 1.5, 1.6, 1.8]}, "highest_power_factor_over_relaxation_time_1e10_W_per_m_K2_s": {"300 K": 6.8, "600 K": 20, "900 K": 40}, "doping_at_that_power_factor_per_cm3": {"300 K": 1e+20, "600 K": 1e+21, "900 K": 1e+21}, "seebeck_coefficient_at_that_power_factor_microvolt_per_K": {"300 K": -127, "600 K": -95, "900 K": -137}, "with_a_coefficient_of_at_least_100_microvolt_per_K": {"highest_power_factor_over_relaxation_time_1e10_W_per_m_K2_s": {"600 K": 20}, "doping_at_that_power_factor_per_cm3": {"600 K": 9e+20}, "seebeck_coefficient_at_that_power_factor_microvolt_per_K": {"600 K": -100}}, "gap_of_these_bands_eV": 1.12}, "structure": {"cell": {"a": 6.241, "c": 12.358}, "sites": [["Zr", "8d", 0.2376, 0.25, 0.125], ["Fe", "4a", 0, 0, 0], ["Pd", "4b", 0, 0, 0.5], ["Sb", "8d", 0.7644, 0.25, 0.125]], "relaxed_in": "r²SCAN", "starting_structure": "a calculated one from the Open Quantum Materials Database"}, "ground_state": {"method": "r²SCAN", "program": "dft", "energy_above_hull_meV_per_atom": 0, "magnetic_order": "none"}, "notes_on_the_results": {"notes": ["The bands are r²SCAN's, corrected by a fit to HSE06's own levels at 47 k-points. Near the edges the fit misses a point that is left out of it by about 10 meV, on average.", "The bands have a gap of 1.12 eV, against a gap of 0.87 eV in r²SCAN with spin–orbit coupling.", "Within 0.3 eV of their bottom, the conduction bands have minima at a point near k = (0, 0, 0.78) (2 valleys) and at the zone-boundary point k = (0, 0, 1) (one valley, in one spin–orbit branch, 0.06 eV higher). Here k is in the reciprocal axes of the conventional cell. Near the valence band's top the fit misses one of HSE06's own levels by 26 meV. Valleys with a barrier of under 15 meV between them count as one. Where the coupling parts the spins, a valley that is named for a point may lie beside it.", "The undoped crystal's own electrons and holes change the coefficient by 10 μV/K or more up to 10¹⁸ per cm³ at 900 K, and the second set's often at heavier doping and lower temperature too. Those values hang on the gap, and on giving electrons and holes the same relaxation time.", "The undoped values hang on the gap, and the coefficient above all on the assumption that electrons and holes have the same relaxation time. At 600 K they hold only for a perfect crystal, since a real one's defects can outnumber so few carriers. At 600 K the coefficient can be tens of μV/K off, since the sums count no state over 18 kT from the Fermi level. At 300 K the gap is too wide for the sums to give them.", "The highest power factor is sought among the dopings of 10¹⁷ to 10²¹ per cm³ that give the coefficient the carriers' own sign, and leave the Fermi level within 0.5 eV of the gap. At 600 and 900 K it is still rising at one of those limits. At 600 K its coefficient is under 100 μV/K in size, so the carriers' own conduction of heat would leave a poor thermoelectric.", "The remaining notes are on the crystal's structure and ground state.", "Without spin–orbit coupling, a narrow gap in r²SCAN of a compound of Sb, Te, Hg or Tl can be too wide as well as too narrow."]}, "run_times": {"this_property": ["r²SCAN+SOC single point with band energies, 7 runs (12 atoms, 75 k-points): from 18 s (bands at 5 k-points) to 42 s (bands at 53 k-points) on 16 vCPUs, summing to 3.5 min.", "Gaussian-process model of a hybrid's correction to the bands, 4 runs: 1 to 4 s each on 4 vCPUs (Intel Xeon), summing to 10 s.", "HSE06+SOC single point with band energies, 4 runs (12 atoms, 16 k-points, light settings): from 2.5 min (bands at 9 k-points) to 3.1 min (bands at 12 k-points) on 16 vCPUs, summing to 12 min.", "BoltzTraP2, band interpolation and Boltzmann transport (12 atoms, 30 bands, 135 irreducible k-points): 16 s on 4 vCPUs (Intel Xeon).", "BoltzTraP2, band interpolation and search for valleys (12 atoms, 30 bands, 135 irreducible k-points): 5 s on 4 vCPUs (Intel Xeon).", "Together these used 4.0 vCPU-hours."]}}